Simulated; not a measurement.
{"formula": "AgPO2F2", "space_group": "C2/c", "property": "band gap under pressure", "method": {"name": "r²SCAN, from cells of slightly less and more volume with the shape and atoms relaxed, at 0 K", "program": "dft", "known_error": "In our tests of r²SCAN on nine mostly stiff crystals without moments, the gap's dE/d ln V was on average 1.0 eV from the measured one and its dE/dP 7 meV per GPa, though a soft crystal's error per GPa can be many times that."}, "notes": ["The remaining notes are on the crystal's structure and ground state.", "r²SCAN puts Cu's and Ag's filled d levels too high, so such a compound's gap is typically 0.8 to 1.5 eV too narrow, and can close."], "caution": "Some of these results are doubtful; see the notes after them.", "structure": {"cell": {"a": 11.615, "b": 24.221, "c": 5.985, "beta": 116.49}, "sites": [["Ag", "8f", 0.0715, 0.0585, 0.0291], ["Ag", "8f", 0.1634, 0.1875, 0.8926], ["P", "4e", 0, 0.1882, 0.25], ["P", "4e", 0, 0.6851, 0.25], ["P", "8f", 0.241, 0.0686, 0.687], ["O", "8f", 0.0034, 0.1574, 0.0375], ["O", "8f", 0.123, 0.2838, 0.8693], ["O", "8f", 0.1351, 0.0383, 0.4774], ["O", "8f", 0.2202, 0.0899, 0.8991], ["F", "8f", 0.0065, 0.3565, 0.559], ["F", "8f", 0.1136, 0.2297, 0.355], ["F", "8f", 0.1367, 0.4673, 0.2137], ["F", "8f", 0.2163, 0.3831, 0.4291]], "relaxed_in": "r²SCAN", "starting_structure": "a calculated one from the Materials Project"}, "values": {"gap_slope_with_pressure_meV_per_GPa": null, "gap_slope_with_log_volume_eV": null, "least_direct_gap_slope_with_log_volume_eV": 0.97, "hydrostatic_bulk_modulus_GPa": 14.1}, "ground_state": {"method": "r²SCAN", "program": "dft", "energy_above_hull_meV_per_atom": 0, "band_gap_eV": 2.24, "magnetic_order": "none"}, "notes_on_the_results": {"notes": ["With 2% less and more volume (steps of 0.02 in ln V), and the shape and atoms relaxed, the pressure changes by +0.29 and −0.27 GPa, which is a bulk modulus of 14.1 GPa. Each 1% of volume changes a by 0.38%, b by 0.53% and c by 0.34%, and the angles too.", "The r²SCAN gap changes by −11 meV when squeezed and by +22 meV when stretched. Those make no single slope. The squeezed side alone gives a dE/d ln V of 0.55 eV and the stretched side 1.11, and neither counts as a result.", "The least direct gap changes by −15 meV when squeezed and by +23 meV when stretched, so its dE/d ln V is 0.97 eV and its dE/dP is −68.6 meV per GPa. The two sides differ, so that slope is rough.", "Its elastic constants didn't settle whether the structure is mechanically stable, and these results are for it with its symmetry kept.", "A slope of under 1 eV in the volume is within the method's error, so even its sign is unsure."]}, "run_times": {"this_property": ["r²SCAN relaxation in a fixed cell, 9 runs (48 atoms, 63 k-points): from 54 s (2 steps) to 2.1 min (7 steps) on 16 vCPUs (AMD EPYC), summing to 12 min.", "r²SCAN single point with band energies, 3 runs (48 atoms, 12 k-points, bands at 28 k-points): 21 to 28 s each on 16 vCPUs (AMD EPYC), summing to 71 s.", "Together these used 3.6 vCPU-hours."]}}